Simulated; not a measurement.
{"formula": "Y2Al", "space_group": "Pnma", "property": "electric field gradients and quadrupole couplings", "method": {"name": "r²SCAN", "program": "dft", "known_error": "In our tests on 74 crystals, 83 quadrupole couplings of various elements lay typically 10% from the measured ones, and within 25% four times in five, though small ones can be far off."}, "notes": ["The gradients are for atoms at rest. Vzz is the tensor's principal value of largest size. A coupling is the size of eQVzz/h, for the isotope's tabulated quadrupole moment Q (Stone, IAEA, INDC(NDS)-0833, 2021). A site's number counts its element's sites in the structure's order."], "caution": "Some of these results are doubtful; see the notes after them.", "values": {"sites": {"Y1": {"Vzz_1e21_V_per_m2": 2.96, "asymmetry": 0.54}, "Y2": {"Vzz_1e21_V_per_m2": 2.33, "asymmetry": 0.71}, "Al": {"Vzz_1e21_V_per_m2": -1.08, "asymmetry": 0.63, "Vzz_axis": "along b", "isotope": "27Al", "quadrupole_coupling_size_MHz": 3.82, "highest_NQR_line_MHz": 1.07}}}, "structure": {"cell": {"a": 6.618, "b": 5.105, "c": 9.498}, "sites": [["Y", "4c", 0.0282, 0.25, 0.207], ["Y", "4c", 0.1871, 0.25, 0.5723], ["Al", "4c", 0.2106, 0.25, 0.8947]], "relaxed_in": "r²SCAN", "starting_structure": "a calculated one from the Materials Project"}, "ground_state": {"method": "r²SCAN", "program": "dft", "energy_above_hull_meV_per_atom": 0, "magnetic_order": "none"}, "notes_on_the_results": {"notes": ["By Löwdin's projections, Al's p orbital along the axis of Vzz holds 0.92 electrons, and the two across it 0.85 each on average. These counts move charge from anions to cations, so they compare only between sites with like neighbours, and to about 0.03 electron. So small an imbalance says little about the gradient.", "At Y1 and Y2, a coarser mesh of k-points may change the gradient by up to a quarter, or by 0.04 × 10²¹ V/m² where it is small."]}, "run_times": {"this_property": ["r²SCAN single point with electric field gradients, 2 runs (12 atoms): 4 s (280 k-points) and 17 s (630 k-points) on 16 vCPUs.", "r²SCAN single point (12 atoms, 280 k-points): 14 s on 16 vCPUs (Intel Xeon).", "Together these used 9.3 vCPU-minutes."]}}